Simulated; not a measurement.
{"formula": "Ti6Fe5Ir", "space_group": "Cmmm", "property": "plasma frequency and Fermi velocity", "method": {"name": "r²SCAN", "program": "The DFT code and BoltzTraP2 26.3.1", "known_error": "In our tests on 28 metals, its plasma frequencies missed the measured ones by 13% in the median and were mostly too high, most of all in the magnets Fe and FeSn, at 1.7 and 2.6 times the measured."}, "notes": ["BoltzTraP2 interpolated the bands from 1463 irreducible k-points. The sums over the Fermi surface are at 300 K, without spin–orbit coupling. The plasma frequency is Drude's, unscreened. All electrons are taken to have one mean free path λ, which isn't calculated. Correlations that make electrons heavier are left out.", "These are the figures of the magnetic order that is given, and can change much with that order.", "The remaining notes are on the crystal's structure and ground state.", "r²SCAN puts the magnetic metals Cr, Fe and Co too low in energy beside many of their compounds, so one that has been made can seem unstable, most of all where that element is among its competing phases.", "r²SCAN can give a metal moments that are too large, or that the real one lacks, and can choose the wrong order."], "structure": {"cell": {"a": 4.239, "b": 12.7, "c": 5.993}, "sites": [["Ti", "4k", 0, 0, 0.2418], ["Ti", "8n", 0, 0.3299, 0.247], ["Fe", "2b", 0.5, 0, 0], ["Fe", "4i", 0, 0.1662, 0], ["Fe", "4j", 0, 0.1665, 0.5], ["Ir", "2c", 0.5, 0, 0.5]], "relaxed_in": "r²SCAN", "starting_structure": "a calculated one from the Alexandria database"}, "values": {"plasma_frequency_eV": 3.86, "rms_fermi_velocity_1e5_m_per_s": 4.15, "resistivity_times_mean_free_path_1e-16_ohm_m2": 14.8, "lowest_plasma_frequency_eV": 3.76, "highest_plasma_frequency_eV": 3.99, "resistivity_times_mean_free_path_along_best_axis_1e-16_ohm_m2": 14.0, "resistivity_times_mean_free_path_along_worst_axis_1e-16_ohm_m2": 15.6, "spin_polarisation_of_current_percent": 55}, "ground_state": {"method": "r²SCAN", "program": "dft", "energy_above_hull_meV_per_atom": 4, "magnetic_order": "ferrimagnetic"}, "notes_on_the_results": {"notes": ["The plasma frequency is 3.99 eV along a, 3.83 along b and 3.76 along c, with a root mean square of 3.86.", "The resistivity times λ is 14.0 × 10⁻¹⁶ Ω m² along a, 14.9 along c and 15.6 along b, with a harmonic mean of 14.8.", "The mean plasma frequency is 3.40 eV for the majority spin and 1.84 eV for the minority spin, which add in squares. In these sums the two spins have 0.31 and 0.14 states per eV and atom, with root-mean-square velocities of 4.38 and 3.57 × 10⁵ m/s. With one relaxation time, the current's spin polarisation is 55%, in favour of the majority spin."]}, "run_times": {"this_property": ["r²SCAN single point with band energies, 10 runs (12 atoms, 540 k-points, spin-polarised): from 25 s (bands at 220 k-points) to 58 s (bands at 488 k-points) on 16 vCPUs, summing to 6.6 min.", "BoltzTraP2, band interpolation and Boltzmann transport, 4 runs (12 atoms): from 7 s (18 bands, 551 irreducible k-points) to 20 s (18 bands, 1,463 irreducible k-points) on 4 vCPUs, summing to 45 s.", "Together these used 1.8 vCPU-hours."]}}